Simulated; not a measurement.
{"formula": "Cs2ScPu3O12", "space_group": "R-3m", "property": "effective masses", "method": {"name": "r²SCAN without spin–orbit coupling or phonons, as the bare bands' conductivity masses, averaged over each edge's carriers at 300 K", "program": "The DFT code and BoltzTraP2 26.3.1"}, "notes": ["A carrier's mass is the harmonic mean over directions.", "The distance to the next band is the least at one k-point, among the states within 0.1 eV of the edge.", "The masses are averaged over magnetic domains.", "A density-of-states mass is that of one band with both spins which would hold as many carriers.", "The moments are held in their order, which a real crystal may have lost at 300 K. Another order, even of nearly the same energy, can halve or double a heavy mass.", "In reality an actinide's 5f bands are much changed by spin–orbit coupling and by correlation, which are left out, so the figures for any edge that is made of them are only a rough guide.", "Coordinates of k are in the reciprocal axes of the conventional cell.", "The remaining notes are on the crystal's structure and ground state.", "A partly filled 5f shell has several states in r²SCAN, and a calculation can end in one that is up to 0.1 eV per atom above the lowest, with another gap and another ranking of the magnetic orders.", "r²SCAN puts the filled 5f levels of plutonium too high and the empty ones too low, so the real gap may be much wider than r²SCAN's, as it was by 1.5 to 2 eV in our tests of three dioxides.", "With spin–orbit coupling a gap in r²SCAN is usually too narrow, so it needn't be nearer the real one than the gap without.", "r²SCAN can choose the wrong magnetic order, or give one to a crystal that really has none."], "caution": "Some of these results are doubtful; see the notes after them.", "structure": {"cell": {"a": 7.874, "c": 17.954}, "sites": [["Cs", "6c", 0, 0, 0.3744], ["Sc", "3a", 0, 0, 0], ["Pu", "9d", 0.5, 0, 0.5], ["O", "18h", 0.1271, 0.8729, 0.1913], ["O", "18h", 0.1272, 0.8728, 0.9351]], "relaxed_in": "r²SCAN", "starting_structure": "a calculated one from the Alexandria database"}, "values": {"electron_mass_mₑ": 6.6, "electron_masses_by_direction_mₑ": {"in the ab plane": 5.1, "along c": 16}, "electron_density_of_states_mass_mₑ": 3.9, "effective_density_of_conduction_states_at_300_K_per_cm3": 1.9e+20, "conduction_bottom_at": "Γ", "distance_to_the_next_conduction_band_of_its_spin_eV": 0.0, "distance_to_the_conduction_bottom_of_the_other_spin_eV": 0.28, "hole_mass_mₑ": 13, "hole_masses_by_direction_mₑ": {"in the ab plane": 9.9, "along c": 29}, "hole_density_of_states_mass_mₑ": 8.6, "effective_density_of_valence_states_at_300_K_per_cm3": 6.3e+20, "valence_top_at": "near k = (0.2, 0.2, 0)", "distance_to_the_next_valence_band_of_its_spin_eV": 0.0, "distance_to_the_valence_top_of_the_other_spin_eV": 0.75}, "ground_state": {"method": "r²SCAN", "program": "dft", "energy_above_hull_meV_per_atom": 48, "magnetic_order": "ferrimagnetic"}, "notes_on_the_results": {"notes": ["HSE06 puts the valence top at Γ, so the holes' masses may differ from these.", "The gap of these bands, 0.89 eV, is well under HSE06's, 2.48, so their edges may be other states than the real ones, or have other shapes.", "A check of the slopes at some points suggests that the interpolation makes the electrons about 9% too heavy.", "The remaining notes are on the crystal's structure and ground state.", "The ground state's moments on plutonium are the spins alone, without the orbital moments that spin–orbit coupling brings. The real moments on plutonium, and their order, may be quite different, or they may vanish.", "In its magnetic order, a distortion strains the crystal by up to 0.8% and shifts atoms by up to 0.09 Å, which is averaged out in the structure that is given."], "on_the_method": {"known_error": "We have no test on magnets or on bands as narrow as its electrons' and holes', whose masses depend strongly on the functional, and whose real carriers often hop as small polarons."}}, "run_times": {"this_property": ["r²SCAN single point with band energies, 6 runs (18 atoms, 5×5×5 k-mesh, spin-polarised): from 63 s (bands at 1 k-point) to 3.5 min (bands at 320 k-points) on 16 vCPUs (Intel Xeon), summing to 14 min.", "BoltzTraP2, band interpolation and Boltzmann transport (18 atoms, 9 bands, 323 irreducible k-points): 8 s on 4 vCPUs (Intel Xeon).", "Together these used 3.7 vCPU-hours."]}}